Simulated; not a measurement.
{"formula": "LiYbW2O8", "space_group": "P2/c", "property": "a calculation that gave no result", "of": "the electronic and static permittivities, Born charges and optical vibrations at Γ", "method": {"name": "the dielectric response, starting from the crystal as relaxed in r²SCAN+D3", "program": "our DFT code", "in_general": "Perturbation theory gives the electronic permittivity and, except in most magnets, the Born charges. Where it can't take the ground state's functional, another stands in. Harmonic vibrations give the ions' part. Against measurements, r²SCAN's electronic permittivity was typically 5% off (HSE06's 2%), at worst 31% high or 66% low, and the top frequency 3%. Across 120 crystals, r²SCAN's static permittivity was typically 4% off below 20, and 21% above. Our DFT code gives the electrons' response and force constants. A repeat uses VASP. Our own scripts take slopes where runs give only forces or Berry phases, impose symmetry and sum rules, find the modes, and apply Gonze and Lee's formulas."}, "notes": ["Its times may leave out other runs that it had begun."], "structure": {"cell": {"a": 4.954, "b": 5.816, "c": 10.795, "beta": 114.58}, "sites": [["Li", "2e", 0, 0.2256, 0.25], ["Yb", "2f", 0.5, 0.8137, 0.25], ["W", "4g", 0.2655, 0.3187, 0.0158], ["O", "4g", 0.1539, 0.3933, 0.5976], ["O", "4g", 0.2256, 0.1247, 0.1342], ["O", "4g", 0.2822, 0.1314, 0.8877], ["O", "4g", 0.3467, 0.4082, 0.3873]], "relaxed_in": "r²SCAN+D3", "starting_structure": "a calculated one from the Materials Project"}, "notes_on_the_results": {"notes": ["The electrons did not reach self-consistency."]}, "run_times": {"this_calculation": ["Our DFT code, r²SCAN+D3 single point with Berry-phase polarisation, 7 runs (24 atoms, 224 k-points, spin-polarised): 4.9 to 10 min each on 16 vCPUs, summing to 59 min.", "Our DFT code, r²SCAN+D3 single point with Berry-phase polarisation (24 atoms, 224 k-points, spin-polarised): 14 min on 32 vCPUs (Intel Xeon).", "Our DFT code, r²SCAN+D3 single point with Berry-phase polarisation, with its SCF unconverged, 9 runs (24 atoms, 224 k-points, spin-polarised): 6.5 to 13 min each on 16 vCPUs, summing to 79 min.", "Together these used 44 vCPU-hours."]}}